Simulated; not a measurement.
{"formula": "BiMoF6", "space_group": "R-3", "property": "infrared spectrum", "method": {"name": "r²SCAN+U (U = 2.7 eV on Mo), from the harmonic vibrations at Γ and the Born charges, with those charges from Berry phases, and with the electronic permittivity in HSE06", "program": "dft", "known_error": "In our tests of r²SCAN on 200 measured infrared and Raman lines of 41 crystals, half of the frequencies were within 1.6% and nine in ten within 7%, soft ones worst, but no intensity was compared with a measurement; none of those tests was on a magnet."}, "notes": ["In our tests HSE06's electronic permittivity was 5% below the measured one in MnO, and 7 to 25% below PBEsol+U's in four oxides.", "By symmetry, the optical modes are 3Ag + 3Eg, seen in Raman spectra alone; and 4Au + 4Eu, seen in infrared spectra alone.", "Only a few kinds of bond are examined in naming a mode's motion, so it may also stretch others.", "The lines are at their harmonic, transverse frequencies. Stability away from Γ wasn't calculated. Intensities are areas, averaged over directions and for a mole of the formula as it's written. A relative one has the largest as 100, and is null where symmetry forbids the line. Brackets give the direction of the field that is absorbed. Only the main shares of the kinetic energy are given.", "The values leave out spin–orbit coupling.", "The remaining notes are on the crystal's structure and ground state.", "The gap in r²SCAN+U may be too narrow, but a U on Mo or W can also open a gap in a crystal that is really a metal.", "r²SCAN+U can choose the wrong magnetic order, or give one to a crystal that really has none."], "caution": "The crystal's structure or ground state is in some doubt; see the notes after the results.", "values": {"infrared_active_lines": 8, "strongest_line_cm-1": 389, "its_intensity_km_per_mol": 1462, "total_intensity_km_per_mol": 3419, "highest_polar_longitudinal_frequency_cm-1": 567, "lines": [{"frequency_cm-1": 105, "symmetry": "Eg", "relative_intensity": null, "raman_active": true, "kinetic_energy": "F 100%"}, {"frequency_cm-1": 108, "symmetry": "Eu (⊥ c)", "relative_intensity": 5, "raman_active": false, "kinetic_energy": "F 62%, Bi 28%"}, {"frequency_cm-1": 114, "symmetry": "Au (∥ c)", "relative_intensity": 3, "raman_active": false, "kinetic_energy": "F 63%, Bi 30%"}, {"frequency_cm-1": 151, "symmetry": "Eu (⊥ c)", "relative_intensity": 2, "raman_active": false, "kinetic_energy": "F 66%, Mo 22%"}, {"frequency_cm-1": 185, "symmetry": "Ag", "relative_intensity": null, "raman_active": true, "kinetic_energy": "F 100%"}, {"frequency_cm-1": 195, "symmetry": "Au (∥ c)", "relative_intensity": 2, "raman_active": false, "kinetic_energy": "F 76%, Mo 23%"}, {"frequency_cm-1": 229, "symmetry": "Ag", "relative_intensity": null, "raman_active": true, "kinetic_energy": "F 100%"}, {"frequency_cm-1": 239, "symmetry": "Au (∥ c)", "relative_intensity": 26, "raman_active": false, "kinetic_energy": "F 71%, Bi 20%"}, {"frequency_cm-1": 240, "symmetry": "Eg", "relative_intensity": null, "raman_active": true, "kinetic_energy": "F 100%"}, {"frequency_cm-1": 245, "symmetry": "Eu (⊥ c)", "relative_intensity": 37, "raman_active": false, "kinetic_energy": "F 81%"}, {"frequency_cm-1": 389, "symmetry": "Eu (⊥ c)", "relative_intensity": 100, "raman_active": false, "kinetic_energy": "F 64%, Mo 36%", "motion": "stretches Mo–F"}, {"frequency_cm-1": 401, "symmetry": "Au (∥ c)", "relative_intensity": 60, "raman_active": false, "kinetic_energy": "F 62%, Mo 37%", "motion": "stretches Mo–F"}, {"frequency_cm-1": 459, "symmetry": "Eg", "relative_intensity": null, "raman_active": true, "kinetic_energy": "F 100%", "motion": "stretches Mo–F"}, {"frequency_cm-1": 560, "symmetry": "Ag", "relative_intensity": null, "raman_active": true, "kinetic_energy": "F 100%", "motion": "stretches Mo–F"}]}, "structure": {"cell": {"a": 5.388, "c": 15.496}, "sites": [["Bi", "3a", 0, 0, 0], ["Mo", "3b", 0, 0, 0.5], ["F", "18f", 0.0208, 0.3648, 0.2465]], "relaxed_in": "r²SCAN+U (U = 2.7 eV on Mo)", "starting_structure": "a calculated one from the Alexandria database"}, "ground_state": {"method": "r²SCAN+U", "program": "dft", "energy_above_hull_meV_per_atom": 56, "magnetic_order": "ferromagnetic", "kind_of_order_is_decided_in_this_method": false}, "notes_on_the_results": {"notes": ["The Born charges, as means over directions and each element's atoms, are 4.37 for Bi, 3.62 for Mo and −1.33 for F. A line's dipole needn't follow from the mean Born charges, since their principal values run from −2.87 to −0.49 for F.", "The remaining notes are on the crystal's structure and ground state.", "The magnetic order is undecided, since the lowest states are too close to rank with confidence.", "The gap depends on the order: in r²SCAN+U and on the same k-points, another state, with opposed spins and no net moment, has a gap that is 0.25 eV wider."]}, "run_times": {"this_property": ["r²SCAN+U finite-difference Γ-point phonons with their ground state (8 atoms, 81 k-points, spin-polarised): 29 s on 16 vCPUs (AMD EPYC).", "r²SCAN+U single point with Berry-phase polarisation, 9 runs (8 atoms, 5×5×5 k-mesh, spin-polarised): 12 to 44 s each on 4 vCPUs (Intel Xeon), summing to 5.3 min.", "HSE06 single point (8 atoms, 25 k-points, spin-polarised): 11 s on 16 vCPUs (Intel Xeon).", "HSE06 DFPT permittivity and Born charges with their ground state (8 atoms, 25 k-points, further k-points of its own for the field's response, spin-polarised): 2.4 min on 16 vCPUs (Intel Xeon).", "Together these used 70 vCPU-minutes."]}}